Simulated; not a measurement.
{"formula": "SrIn2Ga", "space_group": "P4/nmm", "property": "plasma frequency and Fermi velocity", "method": {"name": "r²SCAN", "program": "The DFT code and BoltzTraP2 26.3.1", "known_error": "In our tests on 28 metals, its plasma frequencies missed the measured ones by 13% in the median and were mostly too high, most of all in the magnets Fe and FeSn, at 1.7 and 2.6 times the measured."}, "notes": ["BoltzTraP2 interpolated the bands from 3969 irreducible k-points. The sums over the Fermi surface are at 300 K, without spin–orbit coupling. The plasma frequency is Drude's, unscreened. All electrons are taken to have one mean free path λ, which isn't calculated. Correlations that make electrons heavier are left out."], "values": {"plasma_frequency_eV": 4.46, "rms_fermi_velocity_1e5_m_per_s": 7.52, "resistivity_times_mean_free_path_1e-16_ohm_m2": 20.3, "lowest_plasma_frequency_eV": 2.69, "highest_plasma_frequency_eV": 5.12, "resistivity_times_mean_free_path_along_best_axis_1e-16_ohm_m2": 15.9, "resistivity_times_mean_free_path_along_worst_axis_1e-16_ohm_m2": 45.2}, "structure": {"origin_choice": 2, "cell": {"a": 4.609, "c": 10.405}, "sites": [["Sr", "2c", 0.25, 0.25, 0.2508], ["In", "2a", 0.75, 0.25, 0], ["In", "2c", 0.25, 0.25, 0.5609], ["Ga", "2c", 0.25, 0.25, 0.8351]], "relaxed_in": "r²SCAN", "starting_structure": "a calculated one from the Alexandria database"}, "ground_state": {"method": "r²SCAN", "program": "dft", "energy_above_hull_meV_per_atom": 113, "magnetic_order": "none"}, "notes_on_the_results": {"notes": ["The plasma frequency is 5.12 eV in the ab plane and 2.69 along c, with a root mean square of 4.46. On their own k-mesh, these sums have 0.37 states per eV and atom at the Fermi level.", "The resistivity times λ is 15.9 × 10⁻¹⁶ Ω m² in the ab plane and 45.2 along c, with a harmonic mean of 20.3."]}, "run_times": {"this_property": ["r²SCAN single point with band energies, 2 runs (8 atoms, 196 k-points): 18 s (bands at 42 k-points) and 32 s (bands at 105 k-points) on 4 vCPUs (Intel Xeon).", "r²SCAN single point with band energies, 10 runs (8 atoms, 196 k-points): from 7 s (bands at 234 k-points) to 54 s (bands at 1,985 k-points) on 16 vCPUs, summing to 3.8 min.", "BoltzTraP2, band interpolation and Boltzmann transport, 5 runs (8 atoms, 5 bands): from 6 s (42 irreducible k-points) to 17 s (1,507 irreducible k-points) on 4 vCPUs (AMD EPYC), summing to 43 s.", "BoltzTraP2, band interpolation and Boltzmann transport (8 atoms, 5 bands, 3,969 irreducible k-points): 77 s on 32 vCPUs (AMD EPYC).", "Together these used 1.8 vCPU-hours."]}}